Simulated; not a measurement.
{"formula": "Ac3WO7", "space_group": "Cmcm", "property": "electric field gradients and quadrupole couplings", "method": {"name": "r²SCAN+U (U = 3 eV on W)", "program": "dft", "known_error": "In our tests on 74 crystals, none a known magnet or with a U, 83 quadrupole couplings lay typically 10% from the measured ones, but small ones can be far off, and in four salts with nearly degenerate d orbitals Fe's Mössbauer splittings were mostly 1.6 to 3 times too large."}, "notes": ["The gradients are for atoms at rest. Vzz is the tensor's principal value of largest size. A coupling is the size of eQVzz/h, for the isotope's tabulated quadrupole moment Q (Stone, IAEA, INDC(NDS)-0833, 2021). A site's number counts its element's sites in the structure's order.", "Spin–orbit coupling is left out, which can move the gradients at and beside W. In our tests it moved some heavy elements' by next to nothing, and Bi's in Bi₂Se₃ by over half.", "The gradients are those of the magnetic state, whose order, uneven filling of the orbitals or slight distortion can give a site a gradient or an asymmetry that the structure's symmetry forbids. Where it makes a site's atoms differ, the largest is given. An NQR line leaves out the hyperfine field of that order, which would split it.", "The remaining notes are on the crystal's structure and ground state.", "The gap in r²SCAN+U may be too narrow, but a U on Mo or W can also open a gap in a crystal that is really a metal.", "The magnetic orders were compared without spin–orbit coupling, which is strong on W, and can change which is lowest.", "r²SCAN+U can choose the wrong magnetic order, or give one to a crystal that really has none.", "A U can give moments to a compound with one d electron that really has none, as it does the metal SrVO₃, and VO₂, whose ions really pair."], "caution": "Some of these results are doubtful; see the notes after them.", "values": {"sites": {"Ac1": {"Vzz_1e21_V_per_m2": -50.1, "asymmetry": 0.62}, "Ac2": {"Vzz_1e21_V_per_m2": -33.3, "asymmetry": 0.65}, "W": {"Vzz_1e21_V_per_m2": -22.7, "asymmetry": 0.4}, "O1": {"Vzz_1e21_V_per_m2": 1.98, "asymmetry": 0.57, "Vzz_axis": "along c", "isotope": "17O", "quadrupole_coupling_size_MHz": 1.22, "highest_NQR_line_MHz": 0.348}, "O2": {"Vzz_1e21_V_per_m2": 5.76, "asymmetry": 0.02, "Vzz_axis": "along c", "isotope": "17O", "quadrupole_coupling_size_MHz": 3.56, "highest_NQR_line_MHz": 1.07}, "O3": {"Vzz_1e21_V_per_m2": -1.18, "asymmetry": 0.87, "Vzz_axis": "along a", "isotope": "17O", "quadrupole_coupling_size_MHz": 0.728, "highest_NQR_line_MHz": 0.197}, "O4": {"Vzz_1e21_V_per_m2": 2.36, "asymmetry": 0.84, "Vzz_axis": "at 19° to its shortest bond (to W)", "isotope": "17O", "quadrupole_coupling_size_MHz": 1.46, "highest_NQR_line_MHz": 0.397}}}, "structure": {"cell": {"a": 7.953, "b": 11.353, "c": 8.01}, "sites": [["Ac", "4a", 0, 0, 0], ["Ac", "8g", 0.2343, 0.2662, 0.25], ["W", "4b", 0, 0.5, 0], ["O", "4c", 0, 0.1314, 0.25], ["O", "4c", 0, 0.4461, 0.25], ["O", "4c", 0, 0.8702, 0.25], ["O", "16h", 0.1845, 0.3836, 0.5242]], "relaxed_in": "r²SCAN+U (U = 3 eV on W)", "starting_structure": "a calculated one from the Alexandria database"}, "ground_state": {"method": "r²SCAN+U", "program": "dft", "energy_above_hull_meV_per_atom": 41, "magnetic_order": "antiferromagnetic"}, "notes_on_the_results": {"notes": ["By Löwdin's projections, O1's p orbital along the axis of Vzz holds 1.59 electrons, and the two across it 1.63 each on average; O2's p orbital along the axis of Vzz holds 1.57 electrons, and the two across it 1.70 each on average; O4's p orbital along the axis of Vzz holds 1.61 electrons, and the two across it 1.66 each on average. These counts move charge from anions to cations, so they compare only between sites with like neighbours, and to about 0.03 electron. In our tests an imbalance of under 0.2 electron followed the gradient poorly.", "We haven't compared a gradient at Ac1, Ac2 and W with measurement, so the known error doesn't cover it.", "Where the asymmetry is near 1, Vzz's sign and axis say little.", "The remaining notes are on the crystal's structure and ground state.", "The lowest calculated mixture of competing phases rests on the fitted energy of W, with which that metal's compounds are usually off by 0.1 eV for each of its atoms, and seldom by over 0.3. Alloys and other metal-rich compounds of W are left out in r²SCAN+U, and one of them might lower the mixture.", "The electrons with a U may settle in several states, and this is the lowest that a search found in this cell."]}, "run_times": {"this_property": ["r²SCAN+U single point with electric field gradients (22 atoms, 128 k-points, spin-polarised): 32 s on 16 vCPUs (AMD EPYC).", "r²SCAN+U single point (22 atoms, 128 k-points, spin-polarised): 2.7 min on 16 vCPUs (Intel Xeon).", "Together these used 52 vCPU-minutes."]}}